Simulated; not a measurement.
{"formula": "Sr4Nb2O9", "space_group": "P6_3/m", "property": "point defect", "of": {"defect": "W on Nb's site"}, "method": {"name": "HSE06 supercell at one k-point, with the atoms held where r²SCAN left them after a search in PBEsol, and corrected for its size", "program": "VASP 6.6.1, with our DFT code for the band gap and the permittivities, and pydefect 0.10.1 for the correction", "known_error": "Twenty donors' levels were 0.13 eV from measured ones on average, but the eight deeper than 0.1 eV were 0.3 off and the worst 1.2."}, "notes": ["Where W has a partly filled d or f shell, its levels are less sure, since its structures and spins are r²SCAN's, and a hybrid too can misplace such a shell.", "Only the nearest neighbours are listed, so longer bonds may be left out.", "In such a compound of Nb, HSE06's gap may be too wide as well as too narrow, and the levels' depths err with it.", "The remaining notes are on the crystal's structure and ground state.", "In a wide-gap oxide of Ti, V, Nb, Ta, Mo or W, the gap in r²SCAN is typically 0 to 15% below the measured edge of absorption, by our tests."], "structure": {"cell": {"a": 5.883, "c": 15.692}, "sites": [["Sr", "2a", 0, 0, 0.25], ["Sr", "2b", 0, 0, 0], ["Sr", "4f", "1/3", "2/3", 0.1389], ["Nb", "4f", "1/3", "2/3", 0.6542], ["O", "6h", 0.448, 0.0374, 0.25], ["O", "12i", 0.0826, 0.3501, 0.6032]], "relaxed_in": "r²SCAN", "starting_structure": "a calculated one from the Materials Project"}, "values": {"host_band_gap_eV": 5.42, "stable_charges": [1, 0, -1], "transition_levels": [{"charges": "+1/0", "above_valence_band_eV": 3.99, "below_conduction_band_eV": 1.43}, {"charges": "0/-1", "above_valence_band_eV": 4.34, "below_conduction_band_eV": 1.08}]}, "ground_state": {"method": "r²SCAN", "program": "our DFT code", "energy_above_hull_meV_per_atom": 0, "magnetic_order": "none"}, "notes_on_the_results": {"notes": ["Charges from +1 to −1 were calculated, in a supercell of 90 atoms whose images lie 10.2 Å apart. There, at one mean-value k-point, away from Γ, VASP relaxed ten defect structures with PBEsol, and then, with r²SCAN, the best at each charge that the defect held. A relaxation stops, often at its first step in the second functional, once it is predicted to gain under 4 meV more in the first or 8 meV in the second, and that gain is counted. One that runs out of steps may have up to 50 meV left. The size correction (after Kumagai and Oba) uses a static permittivity of 16.5 to 19.6 by axis. Of two sites it is on the one that is lowest at a charge of +1, by 0.01 eV in PBEsol. Its other charges were started only there, and on another site its levels may differ.", "VASP then ran HSE06 on three of the defect's structures and on the perfect cell, with the atoms held. Those are the states that were stable in r²SCAN or might become so, and the hybrid hasn't tested any other charge. The valence-band top is the perfect cell's highest level, moved by r²SCAN's step from its k-point to the true top, and the gap of 5.4 eV is HSE06's by our DFT code.", "As the Fermi level rises through the gap, the defect's charge goes from +1 to 0, then −1. (+1/0) lies 3.99 eV above the valence-band top and 1.43 eV below the conduction-band bottom. (0/−1) lies 4.34 eV above the valence-band top and 1.08 eV below the conduction-band bottom.", "Counting from the valence-band top, the study from r²SCAN's energies, in the same gap, has (+1/0) at 3.96 eV; (0/−1) at 4.34 eV.", "At a charge of +1, it has 6 O at 1.83 to 2.08 Å, where Nb had 6 O at 1.88 to 2.17 Å. At a charge of 0, with one unpaired electron and 59% of the atoms' spin on one W, it has 6 O at 1.87 to 2.11 Å, where Nb had 6 O at 1.88 to 2.17 Å. At a charge of −1, it has 6 O at 1.91 to 2.12 Å, where Nb had 6 O at 1.88 to 2.17 Å.", "The remaining notes are on the crystal's structure and ground state.", "The crystal's relaxation began in space group P-1 with 30 atoms in the primitive cell, and ended within 0.03 Å of the higher symmetry of space group P6_3/m."]}, "run_times": {"this_property": ["Our DFT code, r²SCAN single point, 2 runs (30 atoms): 16 s (24 k-points) and 48 s (112 k-points) on 16 vCPUs (Intel Xeon).", "Our DFT code, HSE06 single point with band energies (30 atoms, 16 k-points, bands at 1 k-point): 4.0 min on 16 vCPUs (Intel Xeon).", "Our DFT code, r²SCAN single point with band energies (30 atoms, 50 k-points, bands at 4 k-points): 13 s on 16 vCPUs (Intel Xeon).", "Our DFT code, r²SCAN DFPT Γ-point phonons, permittivity and Born charges with their ground state (30 atoms, 24 k-points, 32-point k-mesh for the field's response in a reduced basis): 37 min on 16 vCPUs (Intel Xeon).", "pydefect, finite-size charge corrections, 11 runs: 2 to 3 s each on 4 vCPUs (AMD EPYC), summing to 25 s.", "Its runs, timed or not, include those on the perfect crystal, and the semilocal search for the defect's structures."]}}